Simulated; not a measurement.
{"formula": "Rh2GeAs", "space_group": "Pmc2_1", "property": "electron–phonon coupling and superconductivity", "method": {"name": "Harmonic phonons and their coupling to the electrons by linear response in r²SCAN, without spin–orbit coupling, and then the isotropic Eliashberg equations, with an assumed μ* of 0.13, the conventional value (arXiv:cond-mat/9604124), which we take at the phonons' root mean square energy", "program": "dft", "known_error": "In our tests on 39 superconductors it gave 0.3 to 5.5 times the measured transition temperature, and typically 1.3 times, on 20 its λ was typically 1.5 times the value inferred from experiment, and a few metals that hardly superconduct, or don't, got transitions of up to 12 K."}, "notes": ["The mesh of phonons stands for a supercell 11 Å wide. The electrons' smearing of 0.4 eV, with which the phonons were calculated, can hide a weak charge-density wave. For the sums over the Fermi surface, the phonons and their coupling were interpolated onto a much denser mesh.", "A transition temperature of zero means that none was found down to 0.1 K."], "caution": "Some of these results are doubtful; see the notes after them.", "values": {"electron_phonon_coupling_lambda": 0.24, "lambda_by_the_element_that_moves": {"Rh": 0.14, "Ge": 0.05, "As": 0.05}, "three_lowest_branches_share_of_lambda_percent": 40, "most_strongly_coupled_share_of_the_zone_that_gives_half_of_lambda_percent": 35, "superconducting_temperature_K": 0.0, "superconducting_temperature_at_other_mu_star_K": {"0.10": 0, "0.16": 0}, "superconducting_temperature_anisotropic_K": 0.0, "sommerfeld_coefficient_with_phonon_enhancement_mJ_per_K2_per_mol_of_formula_units": 1.9, "states_of_both_spins_at_fermi_level_per_eV_per_atom": 0.16, "plasma_energy_eV": 3.6, "root_mean_square_fermi_speed_1e6_m_per_s": 0.69, "coupling_weighted_logarithmic_mean_phonon_energy_meV": 16, "coupling_weighted_root_mean_square_phonon_energy_meV": 18, "lambda_times_mean_square_phonon_energy_meV2": 81, "phonon_energy_below_which_half_of_lambda_lies_meV": 14, "highest_phonon_energy_meV": 35}, "structure": {"cell": {"a": 3.578, "b": 6.174, "c": 5.553}, "sites": [["Rh", "2a", 0, 0.0481, 0.0008], ["Rh", "2b", 0.5, 0.4507, 0], ["Ge", "2a", 0, 0.3349, 0.3045], ["As", "2b", 0.5, 0.1715, 0.6893]], "relaxed_in": "r²SCAN", "starting_structure": "a calculated one from the Open Quantum Materials Database"}, "ground_state": {"method": "r²SCAN", "program": "dft", "energy_above_hull_meV_per_atom": 0, "magnetic_order": "none"}, "notes_on_the_results": {"notes": ["With an eighth of the points on the mesh for the Fermi surface, λ comes out within 1%. The full mesh's density of states is within 3% of the converged one. The phonons' own mesh wasn't refined. At q = (0, 0, 0.5), q = (0, 0.5, 0.5), q = (0.5, 0, 0) and q = (0.5, 0.5, 0) in the reciprocal axes of the cell that is given, where a distortion would double the primitive cell, the phonons are merely interpolated, so an instability there could be missed."]}, "run_times": {"this_property": ["r²SCAN single point, 2 runs (8 atoms): 9 s (90 k-points) and 37 s (672 k-points) on 4 vCPUs (Intel Xeon).", "r²SCAN relaxation (8 atoms, 320 k-points, 3 steps): 14 s on 16 vCPUs (Intel Xeon).", "r²SCAN DFPT electron–phonon coupling with its ground state, Boltzmann resistivity and Eliashberg equations (8 atoms, 324 k-points, 12-point q-mesh, 6,144-point fine k- and q-mesh): 19 min on 60 vCPUs (Intel Xeon).", "Together these used 19 vCPU-hours."]}}